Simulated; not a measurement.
{"formula": "TlIF6", "space_group": "R-3m", "property": "band gap", "method": {"name": "HSE06, without phonons or spin–orbit coupling, but for the values that name the coupling", "program": "dft", "known_error": "In our tests on ten halides of Tl or Pb, HSE06 without spin–orbit coupling missed the measured gap by 0.3 eV on average, either way."}, "notes": ["HSE06's band edges were sought on its k-mesh, at points where the ground state's bands lie at or near their edges, and where its own levels pointed to a narrower gap. So a place that symmetry doesn't fix is usually taken from those bands, and is only rough.", "The change that spin–orbit coupling makes to the gap is from HSE06 made self-consistent with it.", "Coordinates of k are in the reciprocal axes of the conventional cell."], "values": {"band_gap_eV": 4.43, "gap_type": "indirect", "valence_top_at": "Γ", "conduction_bottom_at": "zone-boundary point k = (0.5, 0.5, 0)", "least_direct_gap_eV": 4.82, "least_direct_gap_at": "near k = (0, 0.1, 0.69)", "band_gap_with_spin_orbit_eV": 4.07, "least_direct_gap_with_spin_orbit_eV": 4.29}, "structure": {"cell": {"a": 7.87, "c": 7.913}, "sites": [["Tl", "3a", 0, 0, 0], ["I", "3b", 0, 0, 0.5], ["F", "18h", 0.1175, 0.8825, 0.6509]], "relaxed_in": "r²SCAN", "starting_structure": "a calculated one, made by putting other elements into a structure from the Materials Project or the Crystallography Open Database and relaxing it with the learned potential PET-OMat"}, "ground_state": {"method": "r²SCAN", "program": "dft", "energy_above_hull_meV_per_atom": 61, "band_gap_eV": 3.72, "band_gap_with_spin_orbit_eV": 3.38, "magnetic_order": "none"}, "run_times": {"this_property": ["HSE06 single point with band energies, 2 runs (8 atoms, 54 k-points): 8 s (bands at 3 k-points) and 12 s (bands at 2 k-points) on 16 vCPUs (Intel Xeon).", "HSE06+SOC single point with band energies (8 atoms, 54 k-points, bands at 2 k-points): 81 s on 16 vCPUs (Intel Xeon).", "Together these used 27 vCPU-minutes."]}}